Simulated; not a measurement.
{"formula": "Ba4BiTe3", "space_group": "Pm-3m", "property": "magnetic ground state among collinear orders", "method": {"name": "r²SCAN+rVV10", "program": "dft", "known_error": "On metals with no moment on V to Ni or in an f shell in our tests, it told rightly whether a magnet has a net moment or is an antiferromagnet in 4 of 7, gave moments to 7 of 18 that have no magnetic order, and made weak magnets' moments several times too large. Its competing phases and elements may have used any of our builds. Put on one zero, their energies agreed within 0.13 meV per atom in nine of ten, but about one magnetic run in fifty ended in another state."}, "notes": ["The moments are spins alone, and a site's is that within a sphere whose radius is about 0.4 of its atom's shortest bond.", "The values with spin–orbit coupling rest on a further run, with no atom moved and the spins started along c. All the others leave it out.", "r²SCAN+rVV10 can give a metal moments that are too large, or that the real one lacks, and can choose the wrong order."], "caution": "Some of these results are doubtful; see the notes after them.", "structure": {"cell": {"a": 7.045}, "sites": [["Ba", "1a", 0, 0, 0], ["Ba", "3c", 0, 0.5, 0.5], ["Bi", "1b", 0.5, 0.5, 0.5], ["Te", "3d", 0.5, 0, 0]], "relaxed_in": "r²SCAN+rVV10", "starting_structure": "a calculated one from the Alexandria database"}, "values": {"magnetic_order": "ferromagnetic", "kind_of_order_is_decided_in_this_method": true, "net_moment_μB_per_formula_unit": 0.95, "magnetisation_T": 0.032, "site_moments_μB": {"Bi": 0.47}, "spin_polarisation_at_fermi_level_percent": -67, "with_spin_orbit": {"sizes_of_spin_moments_μB": {"Bi": 0.16}, "net_spin_moment_μB_per_formula_unit": 0.37}, "without_it_on_the_same_k_points": {"sizes_of_spin_moments_μB": {"Bi": 0.44}, "net_spin_moment_μB_per_formula_unit": 0.89}, "list_of_orders": [{"order": "spins opposed in 1/3 of the Bi–Bi pairs at 7.04 Å (0.4 μB on Bi)", "energy_meV_per_magnetic_atom": -3.6}, {"order": "parallel spins", "energy_meV_per_magnetic_atom": 0}, {"order": "spins opposed in 2/3 of the Bi–Bi pairs at 7.04 Å (0.2 μB on Bi)", "energy_meV_per_magnetic_atom": 6.5}]}, "ground_state": {"method": "r²SCAN+rVV10", "program": "dft", "energy_above_hull_meV_per_atom": 94}, "notes_on_the_results": {"notes": ["By their coarse meshes of k-points, the list's energies can be several meV off.", "The polarisation is averaged over about 0.1 eV, and is negative since it favours the minority spin.", "This is the lowest state found from five collinear starts. The list's distances and energies, per Bi, are from rougher runs with fewer k-points, on the structure relaxed from parallel spins. With the two compared states relaxed and with the full k-points, the best other state lies 9.4 meV per Bi higher.", "It isn't a half-metal: the majority spin has a gap of 1.39 eV, but the Fermi level lies 0.09 eV below it."]}}